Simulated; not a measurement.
{"formula": "AgCu2VSe4", "space_group": "P-42m", "property": "Pockels effect", "method": {"name": "r²SCAN perturbation theory for χ⁽²⁾, the Raman tensors, the Born charges and the vibrations at Γ, in a clamped cell at 0 K and at low optical frequency", "program": "The DFT code, with our own scripts for combining those by Veithen, Gonze and Ghosez's formula", "known_error": "In our tests on three crystals whose gaps in r²SCAN are under 1.5 eV, CdSe's r was 0.9 times the measured one, GaAs's 1.4 times, and CuCl's had the wrong sign."}, "notes": ["r is in Voigt's notation, with x, y and z along a, b and c. Symmetry gives the entries that aren't listed, and all change sign in the inverted crystal.", "Each largest value is over all polarisations of the light and directions of the field. The field's sense, which isn't given, is the one that makes r positive, and its parts' signs follow that.", "A field E changes the refractive index n by −n³rE/2.", "Copper's filled 3d levels lie too high in r²SCAN, which often makes the gap far too narrow, so the electrons' response may be several times too large.", "A direction in square brackets is a lattice vector's.", "The remaining notes are on the crystal's structure and ground state.", "r²SCAN puts Cu's and Ag's filled d levels too high, so such a compound's gap is typically 0.6 to 1.1 eV too narrow, and can close."], "values": {"largest_r_pm_per_V": 0.25, "largest_n3r_pm_per_V": 4.95, "largest_n3r_over_the_permittivity_along_the_field_pm_per_V": 0.7, "of_the_largest_r": {"light_polarised": "along [110]", "field": "along c", "electrons_part_pm_per_V": -0.13, "ions_part_pm_per_V": 0.38, "clamped_permittivity_along_the_field": 7.11, "vibrations_that_give_most": [{"frequency_cm-1": 102, "part_pm_per_V": 0.33, "kinetic_energy": "56% on Ag and 34% on Se"}, {"frequency_cm-1": 162, "part_pm_per_V": 0.15, "kinetic_energy": "43% on Cu, 30% on Se, 16% on V and 11% on Ag"}, {"frequency_cm-1": 327, "part_pm_per_V": -0.1, "kinetic_energy": "69% on V and 27% on Se"}]}, "r_pm_per_V": {"r63": -0.25, "r41": -0.08}, "electrons_parts_pm_per_V": {"r63": 0.13, "r41": 0.14}, "ions_parts_pm_per_V": {"r63": -0.38, "r41": -0.23}, "refractive_indices_for_light_polarised": {"across c": 2.714, "along c": 2.572}}, "structure": {"cell": {"a": 5.614, "c": 6.082}, "sites": [["Ag", "1a", 0, 0, 0], ["Cu", "2f", 0.5, 0, 0.5], ["V", "1c", 0, 0, 0.5], ["Se", "4n", 0.2466, 0.2466, 0.2834]], "relaxed_in": "r²SCAN", "starting_structure": "a calculated one, made by putting other elements into a structure from the Materials Project or the Crystallography Open Database and relaxing it with the learned potential PET-OMat"}, "ground_state": {"method": "r²SCAN", "program": "dft", "energy_above_hull_meV_per_atom": 0, "magnetic_order": "none"}, "notes_on_the_results": {"notes": ["The electrons' response keeps r²SCAN's own gap, which is about 0.9 eV on its k-mesh, though a mesh can miss the band edges. The cell is clamped, as above its acoustic resonances, so the part that a piezoelectric strain adds is left out.", "The product n³r is largest for about the same light and field as r.", "The ratio of n³r to the clamped permittivity along the field is largest for about the same light and field as r."]}, "run_times": {"this_property": ["r²SCAN DFPT Raman tensors and χ⁽²⁾ with their ground state (8 atoms, 4×4×4 k-mesh, 6×6×6 k-mesh for the density and further k-points of its own for the field's response): 64 s on 16 vCPUs (Intel Xeon).", "r²SCAN DFPT Γ-point phonons, permittivity and Born charges with their ground state (8 atoms, 108 k-points, further k-points of its own for the field's response): 23 s on 16 vCPUs (AMD EPYC).", "Together these used 23 vCPU-minutes."]}}